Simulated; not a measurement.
{"formula": "MgHfNiCu", "space_group": "F-43m", "property": "plasma frequency and Fermi velocity", "method": {"name": "r²SCAN", "program": "The DFT code and BoltzTraP2 26.3.1", "known_error": "In our tests on 28 metals, its plasma frequencies missed the measured ones by 13% in the median and were mostly too high, most of all in the magnets Fe and FeSn, at 1.7 and 2.6 times the measured."}, "notes": ["BoltzTraP2 interpolated the bands from 120 irreducible k-points. The sums over the Fermi surface are at 300 K, without spin–orbit coupling. The plasma frequency is Drude's, unscreened. All electrons are taken to have one mean free path λ, which isn't calculated. Correlations that make electrons heavier are left out."], "structure": {"cell": {"a": 6.236}, "sites": [["Mg", "4a", 0, 0, 0], ["Hf", "4b", 0.5, 0.5, 0.5], ["Ni", "4c", 0.25, 0.25, 0.25], ["Cu", "4d", 0.75, 0.75, 0.75]], "relaxed_in": "r²SCAN", "starting_structure": "a calculated one from the Alexandria database"}, "values": {"plasma_frequency_eV": 5.29, "rms_fermi_velocity_1e5_m_per_s": 5.11, "resistivity_times_mean_free_path_1e-16_ohm_m2": 9.36}, "ground_state": {"method": "r²SCAN", "program": "dft", "energy_above_hull_meV_per_atom": 87, "magnetic_order": "none"}, "notes_on_the_results": {"notes": ["On their own k-mesh, these sums have 0.62 states per eV and atom at the Fermi level."]}, "run_times": {"this_property": ["r²SCAN single point with band energies, 3 runs (4 atoms, 9×9×9 k-mesh): from 6 s (bands at 56 k-points) to 29 s (bands at 320 k-points) on 4 vCPUs, summing to 48 s.", "BoltzTraP2, band interpolation and Boltzmann transport, 2 runs (4 atoms, 3 bands): 10 s (120 irreducible k-points) and 13 s (56 irreducible k-points) on 4 vCPUs (Intel Xeon).", "Together these used 4.7 vCPU-minutes."]}}